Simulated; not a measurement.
{"formula": "HfNbMoAl", "space_group": "F-43m", "property": "optical response and colour of a metal", "method": {"name": "r²SCAN", "program": "dft", "known_error": "In our tests on 21 metals, its reflectance near 633 nm missed the measured one by 4 percentage points in the median, but by 19 to 28 in copper, TiN and AuAl₂, and in an earlier test by 38 in VN."}, "notes": ["The spectrum is that of independent particles, without local fields or spin–orbit coupling. The free electrons' damping isn't calculated, but taken as 0.1 eV. The transitions between bands are smeared by 0.1 eV, and their lifetimes, which would smooth peaks and dips, are left out.", "A reflectance is a flat surface's at normal incidence, and the colour is that of its mirror reflection in daylight. They and ε are means over polarisations. The film is free-standing and has that mean ε, and the sunlight is AM1.5G. The sphere is far smaller than the wavelength, and a value for a range is a mean over photon energy. The dip is the lowest clear local minimum from 390 to 750 nm, and its place is only rough."], "caution": "Some of these results are doubtful; see the notes after them.", "structure": {"cell": {"a": 6.554}, "sites": [["Hf", "4a", 0, 0, 0], ["Nb", "4b", 0.5, 0.5, 0.5], ["Mo", "4c", 0.25, 0.25, 0.25], ["Al", "4d", 0.75, 0.75, 0.75]], "relaxed_in": "r²SCAN", "starting_structure": "a calculated one from the Alexandria database"}, "values": {"unscreened_plasma_energy_of_free_electrons_eV": null, "lowest_plasmon_eV": null, "interband_onset_eV": null, "reflectance_percent": {"450 nm": 54, "550 nm": 47, "633 nm": 50, "650 nm": 51}, "permittivity_at_633_nm": {"ε1": 4.0, "ε2": 19}, "dip_in_reflectance": {"wavelength_nm": 520, "reflectance_percent": 45}, "interband_ε2": {"0.5 eV": 61, "0.75 eV": 58, "1 eV": 63, "1.25 eV": 43, "1.5 eV": 36, "2 eV": 19, "3 eV": 24, "5 eV": 7.9}, "colour_CIELAB": {"L*": 75, "a*": 6, "b*": -6, "C*": 8}, "sunlight_absorbed_by_an_opaque_piece_percent": 42, "daylight_through_a_10_nm_film_percent": 24, "absorption_of_a_small_sphere_in_water_um2_per_um3": {"400 to 700 nm": 10, "700 to 1350 nm": 4.0}, "mean_interband_ε2_from_800_to_2500_nm": 52}, "ground_state": {"method": "r²SCAN", "program": "dft", "energy_above_hull_meV_per_atom": 100, "magnetic_order": "none"}, "notes_on_the_results": {"notes": ["In this method it is a semimetal, whose few free carriers depend on how the Fermi level is smeared. Their plasma energy comes out about 1.4 eV, which is too rough to count as a value, and the plasmon gets none either.", "Up to 8 eV, the mean ε₂ of the transitions between bands has local peaks of 27 at 2.8 eV and 7.2 at 6.8 eV. It is already over 1 at 0.3 eV, the lowest energy that is looked at, so no onset is given.", "Between 0.5 and 5 eV, a small sphere of it in water absorbs with its most prominent peak at 2.24 eV, where its cross-section for each volume is 11 μm² per μm³ and ε is 6.0 + 17i. By 5 eV that cross-section has risen further, to 66. The sphere's plasmon needs ε₁ near −3.5 and a small ε₂.", "The remaining notes are on the crystal's structure and ground state.", "Spin–orbit coupling takes the ground state's density of states at the Fermi level from 0.10 to 0.07 per eV per atom."]}, "run_times": {"this_property": ["r²SCAN single point with independent-particle optics (4 atoms, 1,024 k-points, 66 bands, k·p interpolation between the k-points): 25 s on 4 vCPUs (AMD EPYC)."]}}